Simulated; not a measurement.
{"formula": "SrPd2Sn2", "space_group": "P2_1/m", "property": "relaxed structure and formation energy", "method": {"name": "r²SCAN", "program": "dft", "known_error": "On alloys and other crystals with few anions or none in our tests, it missed measured formation enthalpies by 0.05 eV per atom and volumes by 1.5% on average. Its competing phases and elements may have used any of our builds. Put on one zero, their energies agreed within 0.13 meV per atom in nine of ten, but about one magnetic run in fifty ended in another state."}, "notes": ["A learned potential took the relaxation's first steps, and DFT finished it. No distortion of lower symmetry was looked for, except any that an order of spins or orbitals brings, so the crystal may be unstable against one.", "The values with spin–orbit coupling rest on a further run, with no atom moved. All the others leave it out.", "The hull is built from a list of measured and predicted phases of these elements, in the same method. Most of those were relaxed by a learned potential and then loosely by DFT, which in a few left the potential's cell as it was.", "In our tests the cohesive energies of 22 transition metals missed by 0.4 eV per atom on average, and a compound carries its elements' errors in proportion.", "The states at the Fermi level are averaged over about 0.1 eV.", "A label such as Pd1 counts that element's sites, in the structure's order.", "The formation energy is relative to fcc Sr (ferromagnetic in r²SCAN, unlike the real metal; the moments lower that metal by about 8 meV per Sr atom), fcc Pd (ferromagnetic in r²SCAN, unlike the real metal; the moments lower that metal by about 10 meV per Pd atom) and grey Sn.", "r²SCAN puts grey tin, the reference for Sn, about 0.1 eV per atom too far below white tin, the metal (against the real difference in Mehl et al., arXiv:2010.07168). So a metal's formation energy can be about 0.1 eV too high for each Sn atom, as our fit to measured intermetallics also finds, with a wide scatter. That changes its energy above the hull only where elemental Sn is a competing phase."], "structure": {"cell": {"a": 4.663, "b": 4.642, "c": 10.766, "beta": 91.17}, "sites": [["Sr", "2e", 0.2419, 0.25, 0.2452], ["Pd", "2e", 0.2581, 0.25, 0.6314], ["Pd", "2e", 0.78, 0.25, 0.0003], ["Sn", "2e", 0.2721, 0.25, 0.8799], ["Sn", "2e", 0.7518, 0.25, 0.5002]], "relaxed_in": "r²SCAN", "before_relaxation": {"source": "a calculated one, made by putting other elements into a structure from the Materials Project or the Crystallography Open Database and relaxing it with the learned potential PET-OMat", "space_group": "P2_1/m", "cell": {"a": 4.827, "b": 4.766, "c": 10.45, "beta": 92.32}, "sites": [["Sr", "2e", 0.2371, 0.25, 0.2463], ["Pd", "2e", 0.2651, 0.25, 0.6309], ["Pd", "2e", 0.8069, 0.25, 0.0019], ["Sn", "2e", 0.2929, 0.25, 0.887], ["Sn", "2e", 0.7537, 0.25, 0.5009]]}}, "values": {"formation_energy_eV_per_atom": -0.747, "energy_above_hull_meV_per_atom": 0, "cohesive_energy_eV_per_atom": 4.05, "band_gap_eV": 0.0, "states_at_fermi_level_per_eV_per_atom": 0.48, "unenhanced_sommerfeld_coefficient_mJ_per_K2_per_mol_of_atoms": 1.13, "density_g_per_cm3": 7.67, "volume_Å3_per_atom": 23.3, "magnetic_order": "none", "formation_energy_with_spin_orbit_eV_per_atom": -0.743, "band_gap_with_spin_orbit_eV": 0.0, "states_at_fermi_level_with_spin_orbit_per_eV_per_atom": 0.48, "dimensions_of_bonding": 3, "is_polar": false, "nearest_neighbours_Å": {"Pd–Sn": 2.66, "Sr–Pd": 3.37}, "neighbours": {"Sr": "8 Pd at 3.37 to 3.68 Å and 8 Sn at 3.53 to 3.61 Å [1 more Sn at 3.94 Å]", "Pd1": "5 Sn (1 at 2.68, 2 at 2.72 and 2 at 2.73 Å) and 4 Sr (2 at 3.53 and 2 at 3.57 Å)", "Pd2": "4 Sn (1 at 2.66, 2 at 2.67 and 1 at 2.68 Å), 2 Pd at 3.10 Å and 4 Sr (1 at 3.37, 2 at 3.52 and 1 at 3.68 Å) [2 more Pd at 3.49 Å]", "Sn1": "5 Pd (1 at 2.66, 2 at 2.67 and 2 at 2.68 Å) and 4 Sr (2 at 3.53 and 2 at 3.58 Å) [1 more Sr at 3.94 Å]", "Sn2": "4 Pd (2 at 2.72 and 2 at 2.73 Å), 4 Sn (2 at 3.28 and 2 at 3.30 Å) and 4 Sr (3 at 3.59 and 1 at 3.61 Å) [distorted cuboctahedron]"}, "lowest_mixture_of_other_formulas": [{"formula": "Sr2Pd3Sn5", "space_group": "Ibam", "share_of_atoms": 0.5, "formation_energy_eV_per_atom": -0.682, "structure_is_from": "OQMD"}, {"formula": "SrPd4Sn2", "space_group": "I4/mcm", "share_of_atoms": 0.35, "formation_energy_eV_per_atom": -0.678, "structure_is_by_analogy": true}, {"formula": "SrPdSn", "space_group": "P2_1/c", "share_of_atoms": 0.15, "formation_energy_eV_per_atom": -0.808, "structure_is_from": "Alexandria"}], "energy_above_that_mixture_meV_per_atom": -47}, "notes_on_the_results": {"notes": ["Another structure of this formula, one built by analogy with a form of SrPd₂Ge₂, in space group I4/mmm, lies 26 meV per atom above the crystal.", "No lower state came from starting with parallel spins."]}, "run_times": {"relaxation_and_ground_state": ["The learned potential PET-MAD, first guess at the structure, which DFT may not use (10 atoms): 14 s on 4 vCPUs (Intel Xeon).", "r²SCAN single point, 2 runs (10 atoms): 14 s (40 k-points, spin-polarised) and 14 s (144 k-points, light settings) on 4 vCPUs (AMD EPYC).", "r²SCAN single point, 3 runs (10 atoms): from 6 s (144 k-points, spin-polarised, light settings) to 11 s (384 k-points) on 16 vCPUs (AMD EPYC), summing to 27 s.", "r²SCAN relaxation, 2 runs (10 atoms): 21 s (168 k-points, 8 steps) and 27 s (384 k-points, 5 steps) on 16 vCPUs (AMD EPYC).", "r²SCAN single point with band energies (10 atoms, 196 k-points, bands at 265 k-points): 13 s on 16 vCPUs (AMD EPYC).", "r²SCAN single point with density of states (10 atoms, 96 k-points, 768-point k-mesh for the density of states): 15 s on 16 vCPUs (AMD EPYC).", "r²SCAN+SOC single point with density of states (10 atoms, 96 k-points, 768-point k-mesh for the density of states): 49 s on 16 vCPUs (AMD EPYC).", "Together these used 43 vCPU-minutes."]}}